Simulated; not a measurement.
{"formula": "CsScP2Se2S5", "space_group": "C2", "property": "orbital make-up of the electronic states", "method": {"name": "r²SCAN+rVV10, with Löwdin's projections of the states", "program": "our DFT code", "known_error": "In our tests on 61 crystals, our DFT code and VASP agreed within 0.05 eV on a centre and 1 point on a share nine times in ten, but another choice of orbitals often changes a share by 10 to 60% of itself, and typically moves a centre by 0.1 eV, or by 0.3 for an early metal's d and 0.7 for a metal's p."}, "notes": ["Our DFT code projects the states on free atoms' orbitals, made orthogonal by Löwdin's method, and our own script averages over energy, so counts and shares are approximate.", "A shell's centre is the mean energy of the middle 80% of its filled states, over all its element's atoms, and its marks are the means around their 10% and 90% points. Its count includes its share of the bonds, so a formally empty shell has one too.", "Energies are from the valence-band top, and states are counted down to −17 eV. A shell may have gaps between its marks, so its centre is a mean and needn't be a level. Weight in a distant band can pull a mark far out, and the centre too.", "The shares of the highest filled and the lowest empty state are means over any states that are degenerate with them. Those within 0.3 eV can differ, since a flatter band nearby can outweigh that state.", "The rest of the states lies in shells that aren't named, such as most elements' outer s, or in no orbital, as between the atoms. Most metals' empty p shells aren't projected on, so their neighbours' counts and shares take in part of that weight.", "The empty d shell of Cs isn't projected on, so the other atoms' shares take in part of that weight.", "The d shell of Sc is wide enough to take in part of the neighbours' states, so its weight in the filled states can be too high.", "These states are calculated without spin–orbit coupling, which would split Cs 5p and Se 4p.", "The remaining notes are on the crystal's structure and ground state.", "The gap in r²SCAN+rVV10 is typically 20 to 30% too narrow, by our tests."], "structure": {"cell": {"a": 8.818, "b": 10.096, "c": 6.654, "beta": 97.16}, "sites": [["Cs", "2a", 0, 0, 0], ["Sc", "2b", 0, 0.6124, 0.5], ["P", "4c", 0.1932, 0.2518, 0.5869], ["Se", "4c", 0.1203, 0.4193, 0.7561], ["S", "2b", 0, 0.1243, 0.5], ["S", "4c", 0.1723, 0.6344, 0.2179], ["S", "4c", 0.2005, 0.7829, 0.6602]], "relaxed_in": "r²SCAN+rVV10", "starting_structure": "a calculated one from the Open Quantum Materials Database"}, "values": {"filled_shells": {"Cs 5p": {"electrons_per_atom": 6.0, "centre_eV": -7.38, "lower_mark_eV": -7.6, "upper_mark_eV": -7.1}, "Sc 3d": {"electrons_per_atom": 1.6, "centre_eV": -2.24, "lower_mark_eV": null, "upper_mark_eV": -0.7}, "P 3p": {"electrons_per_atom": 2.8, "centre_eV": null, "lower_mark_eV": null, "upper_mark_eV": -3.8}, "Se 4p": {"electrons_per_atom": 4.6, "centre_eV": -1.64, "lower_mark_eV": -5.4, "upper_mark_eV": -0.3}, "S 3p": {"electrons_per_atom": 4.6, "centre_eV": -2.43, "lower_mark_eV": -6.0, "upper_mark_eV": -0.6}}, "shares_within_0.3_eV_of_the_valence_band_top_percent": {"Se 4p": 58, "S 3p": 36, "Sc 3d": 2, "P 3p": 1, "the rest": 3}, "shares_within_0.3_eV_of_the_conduction_band_bottom_percent": {"Sc 3d": 46, "S 3p": 18, "Se 4p": 8, "P 3p": 2, "the rest": 25}, "shares_of_the_highest_filled_state_percent": {"Se 4p": 67, "S 3p": 27, "Sc 3d": 2, "P 3p": 1, "the rest": 4}, "shares_of_the_lowest_empty_state_percent": {"Sc 3d": 42, "S 3p": 19, "Se 4p": 7, "P 3p": 2, "the rest": 30}}, "ground_state": {"method": "r²SCAN+rVV10", "program": "our DFT code", "energy_above_hull_meV_per_atom": 6, "magnetic_order": "none"}, "notes_on_the_results": {"notes": ["Part of P 3p lies far down, among the s bands, which pull its lower mark down to −12.9 eV, and can pull its centre too, which comes out at −7.31 eV, so neither is given as a value.", "Part of Sc 3d lies far down, among the s bands, which pull its lower mark down to −8.9 eV, so that isn't given as a value.", "The highest energy at which Cs 5p holds most of the states is −7.14 eV, and the next band begins 1.40 eV above that."]}, "run_times": {"this_property": ["Our DFT code, r²SCAN+rVV10 single point with density of states (11 atoms, 4×4×4 k-mesh, 9×9×9 k-mesh for the density of states): 2.1 min on 16 vCPUs (Intel Xeon)."]}}